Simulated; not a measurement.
{"material": "amorphous SiO₂/largely crystalline HfO₂ with an oxide layer of 75% Zr and 25% Ta", "family": "dipole layers between amorphous silica and largely crystalline hafnia", "design": {"dopant": "Zr", "codopant": "Ta", "share": 25}, "added_cations_1e14_per_cm2": {"Ta": 1.81, "Zr": 5.44}, "method": "Learned potentials made this structure. NEP89 quenched the two films, and PET-MAD relaxed them, and then, with every mass set to 25 u, melted the middle of the stack at 5000 K, held it at 3200 K for 4.5 ps, cooled it to 1400 K in 9 ps and then to 100 K, and relaxed it. r²SCAN at 500 eV (PAW, Γ point, dipole correction) then relaxed it for up to 12 steps, towards 0.12 eV/Å. Atoms tagged 0 stayed where the potentials put them, and those tagged 2 moved as one body. The undoped stacks' and crystalline oxides' values were calculated beforehand in the DFT code, with the same PAW files. A threshold shift is the vacuum step of a blank, which is the same stack with a layer of HfO₂, less this stack's.", "check_against_measurements": "This method missed its check: for six elements, differences between mean shifts were 0.32 V off, where 0.25 was allowed and predicting no change gives 0.44. That supports a large change's direction, and not its size. The other quantities are unchecked. No measured shift was compared for Zr.", "limits": "There is no silicon channel, gate metal or fixed charge, and the layer was put at the interface by hand. The potentials have no explicit long-range electrostatics. PET-MAD's energies favour large dipoles more than r²SCAN's do, so it probably exaggerates differences between layers. The slab's free faces can set its gap. The melt's height is fixed by an assumed volume for each oxide, which the added thickness mostly repeats.", "note": "This is one small glass. Its step scatters from glass to glass by 0.6 to 1.2 V, depending on the layer, so only the mean of many is a prediction. A state's shares are as the DFT code divides it among the atoms, and another division would give other shares.", "zero_of_the_shifts": "The blank only adds HfO₂ to HfO₂, which should shift nothing, yet its vacuum step lies 0.26 ± 0.05 V from that of the stack with no layer, for an unknown cause. So the zero of these shifts is unsure by about that much, and those from the blank were mostly more negative than the measured ones. This layer's mean shift is negative from the blank and positive from the stack with no layer, so the calculation doesn't show which way it moves a threshold.", "threshold_shift_of_all_cells_V": {"mean": -0.126, "standard_error": 0.059, "cells": 127, "mean_from_the_stack_with_no_layer": 0.139}, "r2SCAN": {"vacuum_step_hafnia_less_silica_eV": -1.501, "slab_gap_eV": 3.824, "highest_filled_state_shares": {"O": 0.95, "Si": 0.0, "Hf": 0.05, "Ta": 0.0, "Zr": 0.0}, "lowest_empty_state_shares": {"O": 0.37, "Si": 0.01, "Hf": 0.02, "Ta": 0.48, "Zr": 0.12}, "threshold_shift_V": 0.733, "largest_force_left_eV_per_angstrom": 0.109, "dopants": {"Ta": {"effective_coordination_number": 4.12, "oxygen_bond_angstrom": 1.887, "share_of_its_oxygens_on_Si": 0.38, "share_of_its_oxygens_on_Hf": 0.12}, "Zr": {"effective_coordination_number": 5.67, "oxygen_bond_angstrom": 2.099, "share_of_its_oxygens_on_Si": 0.28, "share_of_its_oxygens_on_Hf": 0.55}}, "Si_O_Si_bridges": 42, "oxygens_on_one_Si": 12, "O_O_bonds": 0}, "structure_from_the_learned_potentials": {"cell_angstrom": [10.5, 10.5, 30.0], "elements": "O Si Si O O Si Si O O Si O O O O O O Si Si O O O O O Si O O O O O Si O O Si Si Si O O O O O Si O Si O O Si O Si O O O O O O Si Si Si O Si O Si O O O O O Si Si Si O O O O O Hf O O O O O Hf O Hf O Hf O O O O Hf O O O O O Hf O Hf Hf O Hf O O Hf Hf O O O O Hf O O Hf O O Hf Hf O Hf Hf O Hf Hf O O O Hf O O O O Hf O Hf O O Hf Hf O O O O O O O Ta O Zr O O O O Zr Zr O O O O Zr O O O O Ta O O O Zr Zr", "tags": "1000100101101101111100110000111110100111001011001001100111001011001001112222122121212212112222211222212112121122122112121111112121122112221111111111111111111111111111111", "positions_angstrom": [[2.354, 2.192, 10.878], [0.858, 0.258, 6.841], [0.683, 7.931, 6.493], [0.767, 7.976, 8.124], [5.684, 2.492, 15.002], [5.648, 7.048, 6.748], [1.409, 3.101, 6.906], [2.693, 8.477, 12.948], [6.904, 7.275, 5.696], [3.269, 1.324, 11.874], [0.541, 7.699, 11.799], [8.52, 2.298, 8.369], [6.548, 10.071, 12.261], [8.017, 1.248, 16.508], [2.857, 6.079, 8.213], [2.135, 0.442, 12.614], [9.522, 4.467, 14.972], [4.178, 2.787, 14.482], [8.406, 7.744, 11.502], [2.115, 8.99, 10.272], [10.346, 3.455, 6.648], [1.143, 9.414, 5.959], [4.164, 4.434, 14.366], [9.782, 8.695, 11.525], [4.306, 6.373, 6.092], [8.108, 4.556, 7.147], [7.948, 8.412, 7.78], [8.141, 2.042, 5.896], [9.357, 9.655, 12.714], [7.675, 2.61, 9.752], [9.68, 5.327, 11.5], [3.044, 6.733, 10.931], [4.184, 5.226, 15.76], [8.178, 8.204, 6.16], [5.975, 0.132, 10.867], [1.36, 10.481, 8.364], [1.685, 6.778, 5.966], [4.394, 0.486, 11.058], [6.232, 9.457, 9.755], [5.456, 4.795, 16.766], [8.206, 0.493, 6.449], [6.148, 6.028, 7.896], [8.61, 4.207, 12.054], [6.993, 0.261, 7.544], [0.328, 4.736, 17.279], [2.131, 7.944, 11.514], [1.627, 2.932, 8.493], [8.802, 3.104, 6.972], [10.023, 9.362, 10.065], [5.395, 8.51, 7.477], [6.852, 3.969, 9.398], [8.593, 2.912, 11.082], [3.722, 4.226, 9.792], [9.749, 0.4, 6.964], [2.838, 5.842, 6.619], [2.27, 3.41, 9.873], [8.407, 6.207, 10.967], [2.604, 7.65, 15.754], [6.639, 9.308, 8.213], [1.596, 1.596, 6.273], [2.192, 9.843, 13.777], [2.412, 4.269, 6.334], [10.286, 5.901, 15.007], [6.705, 1.427, 10.226], [9.667, 7.594, 5.97], [8.064, 9.692, 5.454], [2.831, 5.624, 9.771], [0.899, 9.18, 9.214], [7.376, 5.182, 8.464], [8.307, 6.16, 9.36], [8.791, 3.937, 13.609], [1.458, 4.806, 10.187], [4.647, 6.528, 22.734], [4.317, 8.277, 24.545], [3.168, 10.028, 24.119], [7.126, 4.778, 24.499], [0.842, 4.782, 20.804], [9.57, 8.281, 24.542], [7.168, 10.031, 22.539], [9.03, 6.48, 18.929], [0.504, 1.278, 23.013], [3.397, 4.782, 20.622], [5.761, 4.777, 23.02], [8.651, 8.363, 20.522], [3.171, 3.027, 24.117], [1.873, 4.783, 24.495], [3.355, 1.323, 20.725], [7.174, 6.522, 22.537], [3.999, 2.218, 12.992], [7.521, 10.0, 20.495], [4.644, 3.028, 22.726], [4.643, 10.031, 22.734], [9.895, 6.531, 22.729], [1.872, 1.278, 24.485], [9.569, 4.783, 24.546], [2.272, 10.048, 20.469], [1.113, 2.91, 18.831], [8.424, 6.528, 24.122], [5.759, 1.28, 23.024], [9.567, 1.274, 24.541], [8.422, 3.029, 24.127], [2.741, 5.101, 16.463], [1.919, 3.032, 22.533], [2.324, 3.028, 20.448], [4.832, 1.287, 19.171], [7.174, 3.028, 22.541], [0.802, 1.329, 20.853], [9.895, 3.032, 22.737], [8.11, 4.644, 15.96], [10.213, 1.275, 19.072], [9.889, 10.028, 22.724], [7.128, 8.278, 24.491], [10.111, 4.772, 19.182], [1.919, 10.025, 22.532], [1.923, 6.528, 22.532], [7.564, 3.019, 20.398], [7.563, 6.526, 20.428], [4.313, 1.282, 24.545], [4.893, 4.826, 19.176], [3.171, 6.527, 24.12], [6.349, 3.137, 18.744], [10.159, 10.059, 16.202], [4.851, 8.241, 19.268], [6.061, 4.689, 20.847], [3.369, 8.268, 20.71], [0.89, 10.006, 19.028], [0.51, 4.782, 23.018], [3.442, 10.112, 14.788], [1.876, 8.28, 24.489], [1.059, 6.677, 18.747], [8.59, 4.75, 20.697], [8.422, 10.027, 24.121], [7.125, 1.282, 24.5], [10.161, 8.275, 19.08], [6.096, 8.281, 20.927], [4.315, 4.774, 24.54], [0.508, 8.282, 23.014], [5.757, 8.279, 23.021], [0.868, 9.815, 14.669], [6.094, 1.296, 20.792], [3.742, 6.54, 18.853], [8.638, 1.168, 20.458], [8.987, 9.972, 18.223], [6.393, 9.793, 18.889], [0.81, 8.218, 20.856], [4.233, 8.566, 15.536], [6.016, 9.236, 14.953], [2.278, 6.549, 20.396], [7.378, 7.66, 16.852], [0.041, 3.253, 15.249], [8.471, 9.604, 15.28], [9.04, 3.047, 18.87], [6.964, 9.963, 16.842], [1.41, 3.031, 16.649], [3.792, 3.02, 18.836], [3.774, 10.069, 19.053], [2.999, 2.431, 15.548], [6.195, 6.511, 19.0], [7.61, 8.978, 13.534], [4.978, 6.656, 15.326], [0.409, 1.249, 17.041], [7.323, 5.238, 11.738], [4.862, 8.775, 17.214], [6.96, 6.287, 15.807], [7.471, 6.96, 14.197], [5.581, 1.058, 17.245], [0.053, 8.248, 16.968], [6.719, 2.68, 16.663], [1.055, 6.509, 16.502]]}, "structure_after_r2SCAN": {"cell_angstrom": [10.5, 10.5, 30.0], "elements": "O Si Si O O Si Si O O Si O O O O O O Si Si O O O O O Si O O O O O Si O O Si Si Si O O O O O Si O Si O O Si O Si O O O O O O Si Si Si O Si O Si O O O O O Si Si Si O O O O O Hf O O O O O Hf O Hf O Hf O O O O Hf O O O O O Hf O Hf Hf O Hf O O Hf Hf O O O O Hf O O Hf O O Hf Hf O Hf Hf O Hf Hf O O O Hf O O O O Hf O Hf O O Hf Hf O O O O O O O Ta O Zr O O O O Zr Zr O O O O Zr O O O O Ta O O O Zr Zr", "tags": "1000100101101101111100110000111110100111001011001001100111001011001001112222122121212212112222211222212112121122122112121111112121122112221111111111111111111111111111111", "positions_angstrom": [[2.632, 2.104, 10.814], [0.858, 0.258, 6.841], [0.683, 7.931, 6.493], [0.767, 7.976, 8.124], [6.119, 2.29, 14.925], [5.648, 7.048, 6.748], [1.409, 3.101, 6.906], [2.816, 8.447, 12.852], [6.904, 7.275, 5.696], [3.496, 1.269, 11.891], [0.693, 7.545, 11.694], [8.52, 2.298, 8.369], [6.843, 10.0, 12.249], [8.481, 0.965, 16.526], [2.857, 6.079, 8.213], [2.364, 0.479, 12.731], [9.911, 4.282, 14.925], [4.61, 2.646, 14.434], [8.554, 7.645, 11.556], [2.159, 8.978, 10.228], [10.346, 3.455, 6.648], [1.143, 9.414, 5.959], [4.629, 4.291, 14.391], [9.948, 8.57, 11.529], [4.306, 6.373, 6.092], [8.108, 4.556, 7.147], [7.948, 8.412, 7.78], [8.141, 2.042, 5.896], [9.641, 9.501, 12.771], [7.68, 2.6, 9.752], [9.796, 5.233, 11.357], [3.223, 6.716, 10.85], [4.608, 5.032, 15.813], [8.178, 8.204, 6.16], [6.139, 0.052, 10.913], [1.36, 10.481, 8.364], [1.685, 6.778, 5.966], [4.549, 0.288, 11.156], [6.334, 9.399, 9.775], [5.905, 4.572, 16.776], [8.206, 0.493, 6.449], [6.148, 6.028, 7.896], [8.797, 4.116, 12.029], [6.993, 0.261, 7.544], [0.746, 4.518, 17.23], [2.267, 7.897, 11.429], [1.627, 2.932, 8.493], [8.802, 3.104, 6.972], [10.055, 9.321, 10.1], [5.395, 8.51, 7.477], [6.852, 3.969, 9.398], [8.653, 2.841, 11.051], [3.857, 4.173, 9.621], [9.749, 0.4, 6.964], [2.838, 5.842, 6.619], [2.432, 3.332, 9.828], [8.485, 6.121, 10.975], [2.955, 7.42, 15.655], [6.639, 9.308, 8.213], [1.596, 1.596, 6.273], [2.434, 9.768, 13.784], [2.412, 4.269, 6.334], [10.673, 5.715, 14.987], [6.725, 1.408, 10.24], [9.667, 7.594, 5.97], [8.064, 9.692, 5.454], [2.96, 5.562, 9.742], [0.899, 9.18, 9.214], [7.376, 5.182, 8.464], [8.278, 6.162, 9.385], [9.168, 3.819, 13.54], [1.663, 4.708, 10.297], [5.426, 6.295, 22.711], [5.096, 8.044, 24.522], [3.948, 9.795, 24.096], [7.905, 4.545, 24.476], [1.574, 4.558, 20.78], [10.349, 8.047, 24.52], [7.948, 9.798, 22.517], [9.703, 6.277, 18.923], [1.284, 1.045, 22.99], [4.113, 4.57, 20.62], [6.541, 4.544, 22.998], [9.36, 8.135, 20.55], [3.951, 2.794, 24.094], [2.653, 4.55, 24.472], [4.08, 1.113, 20.717], [7.954, 6.289, 22.515], [4.335, 2.186, 12.916], [8.245, 9.79, 20.386], [5.424, 2.795, 22.703], [5.422, 9.797, 22.712], [10.675, 6.298, 22.707], [2.652, 1.045, 24.462], [10.348, 4.55, 24.523], [2.987, 9.818, 20.456], [1.799, 2.725, 18.772], [9.204, 6.295, 24.1], [6.539, 1.047, 23.001], [10.346, 1.041, 24.518], [9.202, 2.796, 24.105], [3.155, 4.903, 16.479], [2.698, 2.799, 22.51], [3.032, 2.814, 20.402], [5.511, 1.057, 19.192], [7.954, 2.795, 22.518], [1.559, 1.115, 20.837], [10.674, 2.799, 22.714], [8.512, 4.435, 15.918], [10.897, 1.045, 19.127], [10.668, 9.795, 22.701], [7.907, 8.044, 24.468], [10.778, 4.551, 19.201], [2.698, 9.792, 22.509], [2.703, 6.294, 22.51], [8.266, 2.788, 20.376], [8.262, 6.312, 20.403], [5.093, 1.049, 24.522], [5.577, 4.591, 19.173], [3.95, 6.294, 24.098], [7.037, 2.885, 18.683], [10.452, 9.907, 16.261], [5.523, 8.0, 19.25], [6.789, 4.434, 20.819], [4.092, 8.01, 20.694], [1.629, 9.786, 19.005], [1.289, 4.549, 22.995], [3.732, 9.914, 14.764], [2.655, 8.047, 24.467], [1.706, 6.449, 18.699], [9.3, 4.533, 20.687], [9.202, 9.794, 24.098], [7.905, 1.049, 24.477], [10.848, 8.085, 19.117], [6.824, 8.08, 20.868], [5.095, 4.541, 24.517], [1.288, 8.048, 22.992], [6.537, 8.046, 22.998], [1.137, 9.715, 14.713], [6.832, 1.057, 20.759], [4.413, 6.303, 18.813], [9.362, 0.966, 20.546], [9.665, 9.82, 18.469], [7.01, 9.617, 18.798], [1.549, 7.987, 20.837], [4.542, 8.38, 15.522], [6.291, 9.088, 14.882], [2.97, 6.313, 20.35], [7.743, 7.499, 16.844], [0.405, 3.047, 15.195], [8.78, 9.354, 15.291], [9.737, 2.804, 18.907], [7.232, 9.742, 16.71], [1.821, 2.824, 16.58], [4.49, 2.803, 18.859], [4.475, 9.839, 19.095], [3.426, 2.26, 15.484], [6.872, 6.266, 18.99], [7.881, 8.83, 13.514], [5.372, 6.485, 15.415], [0.86, 1.052, 17.038], [7.481, 5.141, 11.828], [5.244, 8.603, 17.176], [7.361, 6.097, 15.817], [7.79, 6.805, 14.202], [5.996, 0.883, 17.158], [0.496, 8.086, 16.976], [7.201, 2.446, 16.592], [1.442, 6.311, 16.489]]}, "run_times": ["melt and quench of 2 cells with the learned potential PET-MAD, 64 runs (169 atoms): 3,575 to 5,745 s each on 4 vCPUs (AMD EPYC).", "r²SCAN relaxation, 128 runs (169 atoms): 101 to 1,097 s each on 16 vCPUs (AMD EPYC, Intel Xeon).", "HSE06 single point, 4 runs (169 atoms): 649 to 826 s each on 16 vCPUs (AMD EPYC, Intel Xeon)."]}